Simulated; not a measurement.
{"formula": "MgCoRuO6", "space_group": "P-31c", "property": "magnetic ground state among collinear orders", "method": {"name": "r²SCAN+U (U = 2.3 eV on Co)", "program": "dft", "known_error": "On oxides and halides with a U in our tests, it told rightly whether a magnet has a net moment or is an antiferromagnet in 158 of 184, missed measured ordered moments by 0.3 μB on average, and gave an order to 10 of 11 that really have none. Its competing phases and elements may have used any of our builds. Put on one zero, their energies agreed within 0.13 meV per atom in nine of ten, but about one magnetic run in fifty ended in another state."}, "notes": ["The moments are spins alone, and a site's is that within a sphere whose radius is about 0.4 of its atom's shortest bond. That holds only a third to three quarters of a 4d or 5d ion's spin.", "The polarisation is averaged over about 0.1 eV."], "caution": "Some of these results are doubtful; see the notes after them.", "structure": {"cell": {"a": 4.884, "c": 8.828}, "sites": [["Mg", "2b", 0, 0, 0], ["Co", "2c", "1/3", "2/3", 0.25], ["Ru", "2d", "2/3", "1/3", 0.25], ["O", "12i", 0.0017, 0.3569, 0.1339]], "relaxed_in": "r²SCAN+U (U = 2.3 eV on Co)", "starting_structure": "a calculated one from the Alexandria database"}, "values": {"magnetic_order": "ferromagnetic", "kind_of_order_is_decided_in_this_method": true, "net_moment_μB_per_formula_unit": 1.0, "magnetisation_T": 0.13, "site_moments_μB": {"Co": -0.04, "Ru": 0.71}, "spin_polarisation_at_fermi_level_percent": 100, "whole_band_gap_of_the_insulating_spin_eV": 0.53, "list_of_orders": [{"order": "parallel spins", "energy_meV_per_magnetic_atom": 0}, {"order": "spins opposed in all of the Ru–Ru pairs at 5.24 Å", "energy_meV_per_magnetic_atom": 14.9}, {"order": "no moments", "energy_meV_per_magnetic_atom": 129}, {"order": "spins opposed in all of the Co–Ru pairs at 2.82 Å, half at 4.41 Å and half of the Ru–Ru pairs at 5.24 Å (2.6 μB on Co and 0.3 μB on Ru)", "energy_meV_per_magnetic_atom": 940}]}, "ground_state": {"method": "r²SCAN+U", "program": "dft", "energy_above_hull_meV_per_atom": 122}, "notes_on_the_results": {"notes": ["By their coarse meshes of k-points, the list's energies can be several meV off.", "This is the lowest state found from 23 collinear starts. The list's distances and energies, per Ru, are from rougher runs with fewer k-points, on the structure relaxed from parallel spins. With the two compared states relaxed and with the full k-points, the best other state (spins opposed in half of the Ru–Ru pairs at 5.24 Å) lies 7.9 meV per Ru higher. The list leaves out further states, from +146 up.", "The Ru ions lie on a symmetry axis and, by a rough count from the net moment, may have their d level partly filled. Uniform strains that split it led to no clearly lower state, but no run started from a Jahn–Teller distortion that alternates from ion to ion. So r²SCAN+U could have missed a gap that needs such a distortion, or an order of the orbitals or charges.", "A run that starts from free atoms' orbitals, with high parallel spins, ends instead in another metallic state. That lies 15 meV per atom above the lowest state that a search of the orbitals finds, with both on a starting guess that a learned potential had relaxed and DFT hadn't.", "It is a half-metal, with its gap in the minority spin.", "The crystal comes out as a metal with its U, which suits insulators: a U favours moments, and an order of charges or orbitals that would open a gap can be missed.", "The ground state leaves out spin–orbit coupling, which is strong on Ru, and can change or remove the moments, and with them the order and any gap."]}}